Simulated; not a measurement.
{"case": "Be in place of Ga at the interface of Au(001) on GaAs(001)", "method": "The results below are calculated by density functional theory, and not measured. Each follows the name of its functional. The learned potential PET-MAD relaxed 53 starting structures. From its lowest and displacements of the best, r²SCAN in our DFT code (PAW, 500 eV, Gaussian smearing of 0.1 eV) relaxed 12 to 0.02 eV/Å on a shifted 3×3 k-mesh, and gave the listed sites' values on 5×5. The slab has a dipole correction. Its two ends are held, at the distance that PET-MAD's relaxation or else the clean cell gave, unless r²SCAN's stress across it was over 0.3 GPa and so reset that. HSE06, also in our DFT code, ran on the whole cell at r²SCAN's structures. Its value is its difference from r²SCAN on 2×2, added to r²SCAN's. Taking that on 2×2 with another shift instead moves the energies and shifts that are given by up to 0.02 eV. For 3 of HSE06's sites our DFT code warned that a state with a gap or unpaired electrons might lie lower, which wasn't pursued. Band edges are the bulk crystal's in the same functional, placed in the cell by the potential at its atoms. For the lower density, only each region's lowest site, and any undistorted rival of a distorted one, were relaxed again by r²SCAN in a wider cell, with spin where they had it and values on 3×3. The meshes leave a change of under about 0.03 eV between the densities unresolved. A site has spin only where a moment is given. Nothing has spin–orbit coupling.", "check_against_measurements": "Too few measurements were found to check this method on compounds: r²SCAN missed 5 measured shifts of the barrier, all but one by hydrogen at an unknown density, by 0.06 eV (root mean square), against 0.14 eV for guessing no change. At contacts on Si and Ge the same method failed its checks of both segregation energies and shifts. No measurement tested a segregation or partition energy at a contact on a compound, which site is lowest, the barriers themselves, or any value in HSE06 or at the lower density.", "numerical_checks": "In 24 cases at contacts, r²SCAN single points in VASP came within 0.08 eV of our DFT code's for one segregation energy each and any shift, and a finer k-mesh moved those by up to 0.04 eV. A longer search found no lower site for that energy but for a form of Se in Si that only a dense sheet can take. A slab thinner by a fifth moved four dopants' energies at one contact by up to 0.07 eV from the semiconductor's interior and 0.13 eV from the metal's.", "limits": "This is one ordered interface at 0 K, with one dopant atom in each cell. It has no steps, dislocations, vacancies, clusters or second phases, which can dominate a real sample, and nothing tests whether so much of the dopant would dissolve.", "interface": "Calculated figures here are r²SCAN's, unless another method is named. Au (fcc, space group Fm-3m, with a = 4.12 Å before straining) is laid with its (001) face on GaAs(001), and its [1 0 0] direction along the semiconductor's [1 1 0]. The semiconductor has r²SCAN's own lattice, and the contact is strained to fit it, by −2.8% both along that direction and across it. That leaves it under a mean compression of 1.8 GPa, which a relaxed film lacks. That stress raises a dopant's energy inside the contact by about 0.06 eV for each 5 Å³ that it adds, and does the opposite for one that shrinks the crystal. This orientation was picked because it fits a small cell, and needn't be the one in which a real film grows. The GaAs ends in a plane of 4 Ga. The next plane has 8 Au, and the one over it 8 Au. The bonds from the semiconductor to the contact, up to 1.2 times the sum of the covalent radii, are 16 Ga–Au of 2.57 to 2.83 Å. The slab has 30 Å of the semiconductor under 15 Å of the contact. The contact's far face is held on the strained crystal's sites, and is bare. Hydrogen closes 6 of the 8 bonds of the semiconductor's far face, and lone pairs fill the rest. The learned potential PET-MAD searched over where each crystal ends and how the two lie, with single atoms of Au added or removed, and r²SCAN relaxed 10 of its lowest structures. The lowest of those was taken, with chemical potentials in the middle of their range. Short anneals with that potential then found no lower arrangement of the same atoms. The search may have missed a lower structure, and kept only abrupt ones, so any mixing or further reaction of the two crystals is left out. The structure wasn't compared with a measured one.", "definitions": "The segregation energy is that of the cell with Be on the lowest site found at the interface, less that with it on the lowest found in one side's interior, both in place of Ga. It is negative where the dopant prefers the interface, which reaches from about 4.0 Å under the boundary to 4.3 Å over it. The boundary is the height at which GaAs, below, meets Au. The energies in sites count from that lowest site at the interface. Every cell is neutral and has one dopant, so in an interior too the dopants form a sheet. Its carriers can pass to the other side, 1 to 2 nm away, so that reference isn't a bulk crystal's at a set Fermi level. The shift is the doped cell's barrier for electrons less the clean cell's, from the electrostatic potential at the deep atoms of each side, so that it includes any band bending in the first 1 to 2 nm. The barrier for holes changes by as much the other way. A barrier lies between the Fermi level and a band edge of bulk GaAs, and is negative where the Fermi level is in that band. It wasn't tried in place of As or Au or as an interstitial, where it may lie lower.", "warnings": ["HSE06 had a coarse k-mesh here, on which other contacts' shifts were up to about 0.1 eV off.", "Some of these results are doubtful; see the notes after them."], "dopant_density_in_1e14_per_cm2": 1.56, "segregation_energy_eV": {"from the interior of GaAs": {"r2SCAN": -0.39, "HSE06": -0.54}}, "electron_barrier_shift_eV": {"r2SCAN": 0.28, "HSE06": 0.35}, "lowest_site_at_the_interface": {"relaxed_in": "r2SCAN", "place": "the third atomic layer of GaAs", "sort": "in place of Ga", "height_over_the_boundary_A": -3.8, "neighbours": "4 As at 2.28 to 2.30 Å", "replaces_atom": 80}, "barriers_eV": {"r2SCAN": {"clean": {"for electrons": 0.6, "for holes": 0.36}, "doped": {"for electrons": 0.88, "for holes": 0.08}}, "HSE06": {"clean": {"for electrons": 0.84, "for holes": 0.51}, "doped": {"for electrons": 1.19, "for holes": 0.16}}}, "at_a_lower_density_in_r2SCAN": {"dopant_density_in_1e14_per_cm2": 0.78, "segregation_energy_eV": {"from the interior of GaAs": -0.29}, "electron_barrier_shift_eV": 0.14, "neighbours_at_the_interface": "4 As at 2.28 to 2.29 Å"}, "sites": [{"relaxed_in": "r2SCAN", "place": "the interior of GaAs", "sort": "in place of Ga", "height_over_the_boundary_A": -15.1, "neighbours": "4 As at 2.29 to 2.30 Å", "replaces_atom": 39, "counts_as_the_interface": false, "energy_eV": {"r2SCAN": 0.39, "HSE06": 0.54}, "raises_the_upper_ends_levels_against_the_lowers_by_eV": {"r2SCAN": -0.43}}, {"relaxed_in": "r2SCAN", "place": "the seventh atomic layer of GaAs", "sort": "in place of Ga", "height_over_the_boundary_A": -9.5, "neighbours": "4 As at 2.29 to 2.30 Å", "replaces_atom": 43, "counts_as_the_interface": false, "energy_eV": {"r2SCAN": 0.27}, "raises_the_upper_ends_levels_against_the_lowers_by_eV": {"r2SCAN": -0.38}}, {"relaxed_in": "r2SCAN", "place": "the third atomic layer of GaAs", "sort": "in place of Ga", "height_over_the_boundary_A": -3.8, "neighbours": "4 As at 2.28 to 2.30 Å", "replaces_atom": 80, "counts_as_the_interface": true, "energy_eV": {"r2SCAN": 0.0, "HSE06": 0.0}, "electron_barrier_shift_eV": {"r2SCAN": 0.28, "HSE06": 0.35}}, {"relaxed_in": "r2SCAN", "place": "the first atomic layer of GaAs", "sort": "in place of Ga", "height_over_the_boundary_A": -0.8, "neighbours": "2 As at 2.33 Å and 4 Au at 2.48 to 2.62 Å", "replaces_atom": 82, "counts_as_the_interface": true, "energy_eV": {"r2SCAN": 0.03, "HSE06": 0.02}, "electron_barrier_shift_eV": {"r2SCAN": 0.01, "HSE06": 0.01}}], "change_in_an_electrons_potential_energy": {"about": "In r²SCAN, with the dopant on that lowest site: the median over the other atoms in slices of 4 Å, against the deep atoms of GaAs.", "height_over_the_boundary_A": [-30, -27, -22, -18, -14, -10, -6, -2, 2, 6, 11, 14, 16], "eV": [0.0, 0.0, 0.0, 0.0, 0.01, 0.04, 0.08, -0.17, -0.28, -0.28, -0.28, -0.28, -0.28]}, "structures": {"about": "Cartesian positions in Å, both relaxed in r²SCAN. The doped one has the lowest site at the interface, and began from PET-MAD's relaxed structure. Atoms count from 1.", "cell": [[8.0141, 0.0, 0.0], [0.0, 8.0141, 0.0], [0.0, 0.0, 60.9699]], "boundary_z": 38.3, "held_atoms": [1, 2, 8, 9, 15, 16, 22, 23, 29, 30, 31, 32, 33, 34, 129, 130, 133, 134, 137, 138, 141, 142, 145, 146, 149, 150, 153, 154, 157, 158], "clean": ["As 2.002 0.054 7.325", "Ga 4.181 4.024 8.930", "As 4.007 6.022 10.343", "Ga 6.010 1.982 11.761", "As 6.010 4.006 13.163", "Ga 0.009 0.000 14.596", "As 0.000 2.004 16.013", "As 2.003 3.873 7.712", "Ga 3.833 0.016 8.931", "As 4.007 2.015 10.343", "Ga 6.010 6.030 11.763", "As 6.010 0.000 13.194", "Ga 8.005 4.007 14.596", "As 0.000 6.011 16.013", "As 6.010 7.877 7.713", "Ga 7.840 4.024 8.930", "As 0.000 6.022 10.344", "Ga 2.003 2.022 11.762", "As 2.003 4.006 13.194", "Ga 3.998 0.000 14.596", "As 4.007 2.004 16.013", "As 6.011 4.055 7.324", "Ga 0.173 0.016 8.931", "As 0.000 2.015 10.343", "Ga 2.003 5.989 11.761", "As 2.003 8.013 13.163", "Ga 4.016 4.007 14.596", "As 4.007 6.011 16.013", "H 2.001 6.561 7.197", "H 2.002 4.654 6.429", "H 2.003 2.505 7.078", "H 6.011 6.508 7.080", "H 6.011 0.641 6.428", "H 6.010 2.547 7.205", "Ga 2.003 6.008 17.431", "As 2.003 0.000 18.847", "Ga 4.008 4.007 20.266", "As 4.007 6.011 21.684", "Ga 6.011 2.003 23.102", "As 6.011 4.007 24.519", "Ga 0.001 0.000 25.937", "As 0.001 2.003 27.355", "Ga 2.004 6.010 28.773", "As 2.004 -0.001 30.191", "Ga 4.008 4.006 31.610", "Ga 2.003 2.006 17.431", "As 2.004 4.007 18.851", "Ga 4.006 0.000 20.266", "As 4.007 2.003 21.684", "Ga 6.011 6.011 23.102", "As 6.011 0.000 24.520", "Ga 0.000 4.007 25.937", "As 0.001 6.010 27.355", "Ga 2.004 2.003 28.773", "As 2.004 4.006 30.191", "Ga 4.008 -0.001 31.610", "Ga 6.010 6.013 17.431", "As 6.011 0.000 18.851", "Ga 8.013 4.007 20.266", "As 0.000 6.011 21.684", "Ga 2.004 2.004 23.102", "As 2.004 4.007 24.520", "Ga 4.007 0.000 25.937", "As 4.008 2.003 27.355", "Ga 6.011 6.010 28.773", "As 6.011 -0.001 30.191", "Ga 0.001 4.006 31.610", "Ga 6.010 2.001 17.431", "As 6.011 4.007 18.847", "Ga 0.001 0.000 20.266", "As 0.000 2.003 21.684", "Ga 2.004 6.010 23.102", "As 2.004 0.000 24.519", "Ga 4.008 4.007 25.937", "As 4.008 6.010 27.355", "Ga 6.011 2.003 28.773", "As 6.011 4.006 30.191", "Ga 0.001 -0.001 31.610", "As 4.008 6.010 33.026", "Ga 6.011 2.003 34.445", "As 6.012 4.006 35.867", "Ga 0.001 -0.001 37.351", "Au 2.005 6.009 41.443", "Au 0.002 6.008 43.609", "Au 6.013 6.006 45.769", "Au 0.002 4.005 41.395", "Au 6.013 4.004 43.588", "Au 4.010 4.002 45.781", "Au 4.009 2.002 38.977", "Au 2.005 4.005 39.336", "As 4.008 2.003 33.026", "Ga 6.011 6.010 34.445", "As 6.012 -0.001 35.867", "Ga 0.001 4.006 37.351", "Au 2.005 2.002 41.443", "Au 0.002 2.001 43.609", "Au 6.013 1.999 45.769", "Au 0.002 -0.002 41.394", "Au 6.013 8.011 43.588", "Au 4.010 8.010 45.781", "Au 4.008 6.009 38.977", "Au 2.005 -0.001 39.336", "As 0.001 6.010 33.026", "Ga 2.004 2.003 34.445", "As 2.005 4.006 35.867", "Ga 4.008 -0.001 37.351", "Au 6.012 6.009 41.443", "Au 4.009 6.008 43.609", "Au 2.006 6.006 45.769", "Au 4.009 4.005 41.395", "Au 2.006 4.004 43.588", "Au 0.003 4.002 45.781", "Au 0.001 2.002 38.977", "Au 6.012 4.006 39.336", "As 0.001 2.003 33.026", "Ga 2.004 6.010 34.445", "As 2.005 -0.001 35.867", "Ga 4.008 4.006 37.351", "Au 6.012 2.002 41.443", "Au 4.009 2.001 43.609", "Au 2.006 1.999 45.769", "Au 4.009 -0.002 41.395", "Au 2.006 8.011 43.588", "Au 0.003 8.010 45.781", "Au 0.002 6.009 38.977", "Au 6.012 -0.002 39.336", "Au 0.004 6.004 47.958", "Au 6.015 6.003 50.132", "Au 4.014 6.002 52.306", "Au 2.021 6.002 54.470", "Au 6.014 4.000 47.972", "Au 4.012 3.999 50.143", "Au 2.011 3.998 52.306", "Au 0.017 3.998 54.470", "Au 0.004 1.997 47.958", "Au 6.015 1.995 50.132", "Au 4.014 1.995 52.306", "Au 2.021 1.995 54.470", "Au 6.014 8.007 47.972", "Au 4.012 8.006 50.143", "Au 2.011 8.005 52.306", "Au 0.017 8.005 54.470", "Au 4.011 6.004 47.958", "Au 2.008 6.003 50.132", "Au 0.007 6.002 52.306", "Au 6.028 6.002 54.470", "Au 2.007 4.000 47.972", "Au 0.005 3.999 50.143", "Au 6.018 3.998 52.306", "Au 4.024 3.998 54.470", "Au 4.011 1.997 47.958", "Au 2.008 1.995 50.132", "Au 0.007 1.995 52.306", "Au 6.028 1.995 54.470", "Au 2.007 8.007 47.972", "Au 0.005 8.006 50.143", "Au 6.018 8.005 52.306", "Au 4.024 8.005 54.470"], "doped": ["As 2.002 0.054 7.482", "Ga 4.181 4.024 9.087", "As 4.007 6.022 10.503", "Ga 6.010 1.982 11.922", "As 6.010 4.006 13.327", "Ga 0.009 0.000 14.762", "As 0.000 2.003 16.181", "As 2.003 3.873 7.869", "Ga 3.833 0.016 9.088", "As 4.007 2.016 10.502", "Ga 6.010 6.029 11.924", "As 6.010 0.000 13.358", "Ga 8.005 4.007 14.762", "As 0.000 6.010 16.182", "As 6.010 7.877 7.870", "Ga 7.840 4.024 9.087", "As -0.001 6.022 10.503", "Ga 2.003 2.022 11.924", "As 2.003 4.006 13.358", "Ga 3.998 0.000 14.762", "As 4.006 2.003 16.181", "As 6.011 4.055 7.481", "Ga 0.173 0.016 9.088", "As 0.000 2.016 10.503", "Ga 2.003 5.989 11.923", "As 2.003 8.012 13.327", "Ga 4.015 4.007 14.762", "As 4.007 6.010 16.182", "H 2.001 6.561 7.353", "H 2.002 4.654 6.585", "H 2.003 2.505 7.235", "H 6.011 6.508 7.237", "H 6.011 0.641 6.584", "H 6.010 2.547 7.362", "Ga 2.003 6.008 17.602", "As 2.003 0.000 19.020", "Ga 4.008 4.006 20.441", "As 4.007 6.010 21.860", "Ga 6.010 2.002 23.285", "As 6.010 4.008 24.703", "Ga 0.002 -0.004 26.122", "As 0.001 2.002 27.536", "Ga 2.002 6.009 28.984", "As 2.002 0.012 30.394", "Ga 4.013 3.961 31.806", "Ga 2.003 2.005 17.602", "As 2.003 4.006 19.024", "Ga 4.006 0.000 20.441", "As 4.008 2.003 21.862", "Ga 6.010 6.010 23.281", "As 6.010 -0.004 24.704", "Ga 0.001 4.009 26.122", "As 0.004 6.009 27.548", "Ga 2.002 2.002 28.958", "As 2.002 3.993 30.393", "Ga 4.014 0.043 31.806", "Ga 6.010 6.013 17.602", "As 6.010 0.000 19.023", "Ga 8.012 4.006 20.441", "As -0.001 6.010 21.860", "Ga 2.003 2.003 23.280", "As 2.003 4.007 24.699", "Ga 4.003 -0.004 26.121", "As 4.004 2.002 27.536", "Ga 6.009 6.009 28.958", "As 6.009 0.001 30.373", "Ga -0.009 3.961 31.805", "Ga 6.010 2.001 17.601", "As 6.010 4.006 19.019", "Ga 0.000 0.000 20.441", "As -0.001 2.003 21.862", "Ga 2.003 6.009 23.278", "As 2.003 -0.002 24.698", "Ga 4.004 4.009 26.121", "As 3.999 6.009 27.547", "Ga 6.009 2.002 28.952", "As 6.009 4.003 30.373", "Ga -0.010 0.043 31.806", "As 4.015 6.009 33.175", "Be 6.010 2.002 34.560", "As 6.010 3.890 35.870", "Ga -0.048 0.005 37.368", "Au 2.005 6.009 41.435", "Au 0.006 6.007 43.613", "Au 6.014 6.005 45.771", "Au 0.003 4.007 41.399", "Au 6.014 4.003 43.590", "Au 4.011 4.002 45.777", "Au 4.007 2.003 39.039", "Au 2.005 4.005 39.316", "As 4.123 2.002 33.275", "Ga 6.009 6.008 34.610", "As 6.010 0.112 35.869", "Ga -0.048 4.000 37.368", "Au 2.005 2.002 41.445", "Au 0.005 2.000 43.616", "Au 6.014 1.998 45.774", "Au 0.003 -0.004 41.399", "Au 6.014 8.011 43.590", "Au 4.011 8.009 45.778", "Au 4.006 6.010 39.011", "Au 2.005 0.001 39.318", "As -0.012 6.009 33.175", "Ga 2.002 2.002 34.505", "As 2.003 3.993 35.976", "Ga 4.054 0.005 37.368", "Au 6.012 6.009 41.456", "Au 4.007 6.007 43.614", "Au 2.007 6.005 45.772", "Au 4.007 4.008 41.399", "Au 2.006 4.004 43.585", "Au 0.004 4.002 45.777", "Au 0.002 2.003 39.039", "Au 6.011 4.010 39.335", "As -0.119 2.002 33.276", "Ga 2.001 6.009 34.563", "As 2.003 0.011 35.976", "Ga 4.055 4.000 37.368", "Au 6.012 2.002 41.457", "Au 4.007 2.000 43.616", "Au 2.007 1.999 45.775", "Au 4.008 -0.004 41.400", "Au 2.006 8.011 43.587", "Au 0.003 8.009 45.778", "Au 0.003 6.010 39.012", "Au 6.011 -0.004 39.333", "Au 0.004 6.003 47.957", "Au 6.015 6.002 50.130", "Au 4.014 6.002 52.306", "Au 2.021 6.002 54.470", "Au 6.015 4.000 47.973", "Au 4.012 3.999 50.142", "Au 2.011 3.998 52.306", "Au 0.017 3.998 54.470", "Au 0.004 1.997 47.959", "Au 6.015 1.995 50.131", "Au 4.014 1.995 52.306", "Au 2.021 1.995 54.470", "Au 6.015 8.007 47.974", "Au 4.012 8.006 50.142", "Au 2.011 8.005 52.306", "Au 0.017 8.005 54.470", "Au 4.011 6.003 47.957", "Au 2.008 6.002 50.130", "Au 0.007 6.002 52.306", "Au 6.028 6.002 54.470", "Au 2.008 4.000 47.974", "Au 0.005 3.999 50.142", "Au 6.018 3.998 52.306", "Au 4.024 3.998 54.470", "Au 4.011 1.997 47.959", "Au 2.008 1.995 50.131", "Au 0.007 1.995 52.306", "Au 6.028 1.995 54.470", "Au 2.008 8.007 47.974", "Au 0.005 8.006 50.142", "Au 6.018 8.005 52.306", "Au 4.024 8.005 54.470"]}, "notes_on_the_results": {"warnings": ["In r²SCAN a site in the first atomic layer of GaAs is only 0.03 eV over the interface's lowest and gives a shift of +0.01 eV, so the shift hangs on which is taken.", "In r²SCAN a site about halfway to the interior of GaAs differs from the like site there by −0.12 eV, so that reference depends on its depth or its neighbours."]}, "run_times": ["r²SCAN relaxation in our DFT code, 14 runs (158 atoms): 329 to 1,439 s each on 16 vCPUs (AMD EPYC, Intel Xeon).", "search of the dopant's sites with the learned potential PET-MAD (158 atoms): 130 s on 16 vCPUs (Intel Xeon).", "r²SCAN single point in our DFT code, 11 runs (158 to 316 atoms): 361 to 843 s each on 32 vCPUs (AMD EPYC).", "HSE06 single point in our DFT code, 6 runs (158 atoms): 279 to 419 s each on 32 vCPUs (AMD EPYC).", "r²SCAN single point in our DFT code, 8 runs (158 atoms): 125 to 248 s each on 16 vCPUs (AMD EPYC, Intel Xeon).", "run in our DFT code that needed a larger machine, 2 runs (158 atoms): 285 to 504 s each on 32 vCPUs (AMD EPYC).", "HSE06 single point in our DFT code, 2 runs (158 atoms): 303 to 460 s each on 60 vCPUs (AMD EPYC, Intel Xeon).", "r²SCAN relaxation in our DFT code, 6 runs (316 atoms): 314 to 718 s each on 32 vCPUs (AMD EPYC, Intel Xeon).", "r²SCAN band edges of a bulk crystal in our DFT code, 2 runs (2 atoms): 5 to 7 s each on 16 vCPUs (AMD EPYC).", "HSE06 band edges of a bulk crystal in our DFT code (2 atoms): 8 s on 16 vCPUs (AMD EPYC)."]}